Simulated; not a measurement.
{"formula": "Y4Te3S4", "space_group": "C2/m", "property": "band gap", "method": {"name": "HSE06, without phonons or spin–orbit coupling, but for the values that name the coupling", "program": "dft", "known_error": "In our tests on 150 semiconductors to which it gave 1 to 4 eV, HSE06 missed the measured gap by 0.3 eV on average, and was up to about 1 eV too narrow in ionic ones."}, "notes": ["HSE06's band edges were sought on its k-mesh, at points where the ground state's bands lie at or near their edges, and where its own levels pointed to a narrower gap. So a place that symmetry doesn't fix is usually taken from those bands, and is only rough.", "The change that spin–orbit coupling makes to the gap is from HSE06 made self-consistent with it.", "In our tests on 16 gaps under 4 eV, HSE06 with the coupling was 0.2 eV narrower than measured on average, and it can be 1 eV narrower in an ionic crystal.", "Coordinates of k are in the reciprocal axes of the conventional cell."], "structure": {"cell": {"a": 6.714, "b": 13.805, "c": 6.7, "beta": 103.14}, "sites": [["Y", "8j", 0.2397, 0.3392, 0.7442], ["Te", "2a", 0, 0, 0], ["Te", "4i", 0.3674, 0, 0.6345], ["S", "4g", 0, 0.2826, 0], ["S", "4h", 0, 0.2115, 0.5]], "relaxed_in": "r²SCAN+rVV10", "starting_structure": "a calculated one, made by putting other elements into a structure from the Materials Project or the Crystallography Open Database and relaxing it with the learned potential PET-OMat"}, "values": {"band_gap_eV": 2.08, "gap_type": "indirect, but nearly direct", "valence_top_at": "near k = (0, 0.36, 0.5)", "conduction_bottom_at": "zone-boundary point k = (0, 0, 0.5)", "least_direct_gap_eV": 2.1, "least_direct_gap_at": "zone-boundary point k = (0, 0, 0.5)", "band_gap_with_spin_orbit_eV": 2.01, "least_direct_gap_with_spin_orbit_eV": 2.03}, "ground_state": {"method": "r²SCAN+rVV10", "program": "dft", "energy_above_hull_meV_per_atom": 0, "band_gap_eV": 1.66, "band_gap_with_spin_orbit_eV": 1.59, "magnetic_order": "none"}, "notes_on_the_results": {"notes": ["At their nearest, the two edges' k-points lie 0.17 Å⁻¹ apart."]}, "run_times": {"this_property": ["HSE06 single point with band energies, 2 runs (11 atoms): 13 s (12 k-points, bands at 2 k-points) and 26 s (36 k-points, bands at 5 k-points) on 16 vCPUs (AMD EPYC).", "HSE06+SOC single point with band energies (11 atoms, 12 k-points, bands at 2 k-points): 98 s on 16 vCPUs (AMD EPYC).", "Together these used 37 vCPU-minutes."]}}